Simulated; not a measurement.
{"formula": "Ba2MnTaO6", "space_group": "I4/mmm", "property": "relaxed structure and formation energy", "method": {"name": "r²SCAN+U (U = 1.7 eV on Mn)", "program": "dft", "known_error": "On oxides and halides with a U in our tests, it missed measured formation enthalpies by 0.03 eV per atom and volumes by 1% on average. Its competing phases and elements may have used any of our builds. Put on one zero, their energies agreed within 0.13 meV per atom in nine of ten, but about one magnetic run in fifty ended in another state."}, "notes": ["A learned potential took the relaxation's first steps, and DFT finished it. No distortion of lower symmetry was looked for, except any that an order of spins or orbitals brings, so the crystal may be unstable against one.", "The values with spin–orbit coupling rest on a further run, with no atom moved and the spins started along c. All the others leave it out.", "The hull is built from a list of measured and predicted phases of these elements, in the same method. Most of those were relaxed by a learned potential and then loosely by DFT, which in a few left the potential's cell as it was.", "The energies of the metals with a U, and of O₂, F₂ and Cl₂, each have a shift that is fitted to measured formation enthalpies.", "A label such as O1 counts that element's sites, in the structure's order.", "The formation energy is relative to bcc Ba, Mn's fitted energy, bcc Ta and O₂'s fitted energy.", "The relaxed crystal is itself among the listed phases, one from the Materials Project.", "Its gap is called direct or indirect in the zone of the magnetic cell, which is twice as large as the crystal's primitive cell and folds its bands.", "In our tests on oxides, the gap in r²SCAN with a U missed measured ones by 0.5 eV on average, and was about as often too wide as too narrow.", "r²SCAN+U can choose the wrong magnetic order, or give one to a crystal that really has none.", "With a U, an order of the d orbitals can distort a crystal far more than it really does."], "caution": "Some of these results are doubtful; see the notes after them.", "values": {"formation_energy_eV_per_atom": -3.076, "energy_above_hull_meV_per_atom": 2, "band_gap_eV": 1.04, "gap_is_direct": false, "least_direct_gap_eV": 1.36, "density_g_per_cm3": 7.48, "volume_Å3_per_atom": 13.47, "magnetic_order": "antiferromagnetic", "kind_of_order_is_decided_in_this_method": true, "net_moment_μB_per_formula_unit": 0.0, "formation_energy_with_spin_orbit_eV_per_atom": -3.075, "band_gap_with_spin_orbit_eV": 1.04, "dimensions_of_bonding": 3, "is_polar": false, "nearest_neighbours_Å": {"Mn–O": 1.95, "Ta–O": 1.97, "Ba–O": 2.8}, "neighbours": {"Ba": "12 O (4 at 2.80 and 8 at 2.92 Å) [BaO₁₂ cuboctahedron]", "Mn": "6 O (4 at 1.95 and 2 at 2.34 Å) [MnO₆ octahedron, uneven bonds]", "Ta": "6 O (2 at 1.97 and 4 at 2.01 Å) [TaO₆ octahedron]", "O1": "1 Ta at 1.97 Å, 1 Mn at 2.34 Å (Ta–O–Mn 180°) and 4 Ba at 2.80 Å", "O2": "1 Mn at 1.95 Å, 1 Ta at 2.01 Å (Mn–O–Ta 180°) and 4 Ba at 2.92 Å"}, "shortest_distances_of_other_pairs_Å": {"Ba–Mn": 3.53, "Ba–Ta": 3.53, "Ba–Ba": 3.95, "Mn–Ta": 3.95}, "lowest_mixture_of_other_formulas": [{"formula": "Ba3MnTa2O9", "space_group": "P-3m1", "share_of_atoms": 0.75, "formation_energy_eV_per_atom": -3.257, "structure_is_from": "the Materials Project"}, {"formula": "BaMnO3", "space_group": "P6_3mc", "share_of_atoms": 0.25, "formation_energy_eV_per_atom": -2.539, "structure_is_from": "the Materials Project"}], "energy_above_that_mixture_meV_per_atom": 2}, "structure": {"cell": {"a": 5.591, "c": 8.615}, "sites": [["Ba", "4d", 0, 0.5, 0.25], ["Mn", "2a", 0, 0, 0], ["Ta", "2b", 0, 0, 0.5], ["O", "4e", 0, 0, 0.2711], ["O", "8h", 0.2462, 0.2462, 0]], "relaxed_in": "r²SCAN+U (U = 1.7 eV on Mn)", "before_relaxation": {"source": "a calculated one from the Materials Project", "space_group": "Fm-3m", "cell": {"a": 8.221}, "sites": [["Ba", "8c", 0.25, 0.25, 0.25], ["Mn", "4a", 0, 0, 0], ["Ta", "4b", 0.5, 0.5, 0.5], ["O", "24e", 0.2549, 0, 0]]}}, "notes_on_the_results": {"notes": ["The crystal's relaxation began in space group Fm-3m with 10 atoms in the primitive cell, and didn't keep that symmetry.", "Through its 12 O, Ba shares faces with 6 Ba, 4 Mn and 4 Ta, and corners with 12 Ba. Through its 6 O, Mn shares faces with 8 Ba, and corners with 6 Ta. Through its 6 O, Ta shares faces with 8 Ba, and corners with 6 Mn.", "Another structure of this formula, one from the Materials Project in space group Pnma, lies 1 meV per atom above the crystal, which counts as a tie, and has nearly the same volume.", "In rougher runs, whose k-points may differ, another magnetic order lies only 1.8 meV per Mn above the one that is given, and has a gap in r²SCAN+U that is about 0.9 eV wider.", "Occupations of the d shells' natural orbitals, out of 1 for each spin, with U = 1.7 eV on Mn: Mn, majority 1.00, 0.99 × 2, 0.98, 0.43 and minority 0.24, 0.13, 0.10, 0.08, 0.07.", "The electrons with a U may settle in several states, and this is the lowest that a search found in this cell. The orbitals with a U have less symmetry than the starting structure, and the atoms were free to follow."]}, "run_times": {"relaxation_and_ground_state": ["The learned potential PET-OMat, first guess at the structure, which DFT may not use (10 atoms): 10 s on 4 vCPUs (AMD EPYC).", "r²SCAN+U single point (10 atoms, 4×4×4 k-mesh, spin-polarised): 13 s on 4 vCPUs (Intel Xeon).", "r²SCAN+U search for the lowest filling of the orbitals, 3 runs (spin-polarised, light settings): from 10 s (10 atoms, 16 k-points) to 14 s (20 atoms, 8 k-points) on 4 vCPUs (Intel Xeon), summing to 36 s.", "r²SCAN+U single point, 15 runs (spin-polarised): from 12 s (10 atoms, 4×4×4 k-mesh) to 37 s (20 atoms, 108 k-points, light settings) on 4 vCPUs (Intel Xeon), summing to 4.9 min.", "r²SCAN+U single point, 8 runs (spin-polarised): from 12 s (20 atoms, 64 k-points, light settings) to 48 s (20 atoms, 192 k-points) on 16 vCPUs (Intel Xeon), summing to 3.8 min.", "r²SCAN+U relaxation, 6 runs (spin-polarised): from 12 s (10 atoms, 7×7×7 k-mesh, 5 steps) to 63 s (20 atoms, 192 k-points, 4 steps) on 16 vCPUs, summing to 3.2 min.", "r²SCAN+U single point with band energies, 4 runs (20 atoms, spin-polarised): from 13 s (24 k-points, bands at 12 k-points) to 96 s (192 k-points, bands at 73 k-points) on 16 vCPUs, summing to 3.9 min.", "r²SCAN+U+SOC single point with band energies (20 atoms, 24 k-points, bands at 12 k-points): 32 s on 16 vCPUs (Intel Xeon).", "Together these used 3.5 vCPU-hours."]}}